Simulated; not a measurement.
{"material": "amorphous SiO₂/largely crystalline HfO₂ with an oxide layer of 50% P and 50% Tc", "family": "dipole layers between amorphous silica and largely crystalline hafnia", "design": {"dopant": "P", "codopant": "Tc", "share": 50}, "added_cations_1e14_per_cm2": {"P": 3.63, "Tc": 3.63}, "method": "Learned potentials made this structure. NEP89 quenched the two films, and PET-MAD relaxed them, and then, with every mass set to 25 u, melted the middle of the stack at 5000 K, held it at 3200 K for 4.5 ps, cooled it to 1400 K in 9 ps and then to 100 K, and relaxed it. r²SCAN at 500 eV (PAW, Γ point, dipole correction) then relaxed it for up to 12 steps, towards 0.12 eV/Å. Atoms tagged 0 stayed where the potentials put them, and those tagged 2 moved as one body. The undoped stacks' and crystalline oxides' values were calculated beforehand in the DFT code, with the same PAW files. A threshold shift is the vacuum step of a blank, which is the same stack with a layer of HfO₂, less this stack's. In trials with P alone, no chain of bonds joined the silica to the hafnia in 3 of 16 cells. The shift of such a cell is that of two separate faces with the oxide between them, and not of a bonded gate stack. In trials with Tc alone, no chain of bonds joined the silica to the hafnia in 8 of 11 cells. The shift of such a cell is that of two separate faces with the oxide between them, and not of a bonded gate stack.", "check_against_measurements": "This method missed its check: for six elements, differences between mean shifts were 0.32 V off, where 0.25 was allowed and predicting no change gives 0.44. That supports a large change's direction, and not its size. The other quantities are unchecked. No measured shift was compared for P. No measured shift was compared for Tc.", "limits": "There is no silicon channel, gate metal or fixed charge, and the layer was put at the interface by hand. The potentials have no explicit long-range electrostatics. PET-MAD's energies favour large dipoles more than r²SCAN's do, so it probably exaggerates differences between layers. The slab's free faces can set its gap. The melt's height is fixed by an assumed volume for each oxide, which the added thickness mostly repeats.", "note": "This is one small glass. Its step scatters from glass to glass by 0.6 to 1.2 V, depending on the layer, so only the mean of many is a prediction. A state's shares are as the DFT code divides it among the atoms, and another division would give other shares.", "zero_of_the_shifts": "The blank only adds HfO₂ to HfO₂, which should shift nothing, yet its vacuum step lies 0.26 ± 0.05 V from that of the stack with no layer, for an unknown cause. So the zero of these shifts is unsure by about that much, and those from the blank were mostly more negative than the measured ones.", "r2SCAN": {"vacuum_step_hafnia_less_silica_eV": -1.771, "slab_gap_eV": 1.222, "highest_filled_state_shares": {"O": 0.96, "Si": 0.0, "Hf": 0.04, "Tc": 0.0, "P": 0.0}, "lowest_empty_state_shares": {"O": 0.48, "Si": 0.0, "Hf": 0.03, "Tc": 0.49, "P": 0.0}, "threshold_shift_V": 0.075, "largest_force_left_eV_per_angstrom": 0.83, "dopants": {"P": {"effective_coordination_number": 3.86, "oxygen_bond_angstrom": 1.533, "share_of_its_oxygens_on_Si": 0.0, "share_of_its_oxygens_on_Hf": 0.88}, "Tc": {"effective_coordination_number": 3.9, "oxygen_bond_angstrom": 1.711, "share_of_its_oxygens_on_Si": 0.0, "share_of_its_oxygens_on_Hf": 0.56}}, "Si_O_Si_bridges": 48, "oxygens_on_one_Si": 0, "O_O_bonds": 0}, "structure_from_the_learned_potentials": {"cell_angstrom": [10.5, 10.5, 32.0], "elements": "O O O O O Si Si O O O O O O O Si O O Si O O O Si Si Si Si O O Si O O O Si O Si O O O O O O O Si O O O Si O Si O O Si Si O O Si O Si O O Si Si O O O Si O Si O O Si O Si O O O O Hf Hf O Hf Hf O O O O O O O O Hf O O Hf Hf O Hf O Hf Hf O O O Hf O Hf Hf O Hf O Hf O O O O Hf O Hf Hf O Hf O Hf O Hf O O O O O O O O O O O O O O O Hf Hf Hf O O O O O O O O O O O O Tc Tc Tc O O P O O O Tc O O O O P O O P O O O P", "tags": "00010000110000011110000101110100111110010010011010111110110100111001111021121221221111122221212221111121122211212212122211121112221211222121211211111111111111111111111111111111", "positions_angstrom": [[8.595, 2.858, 5.488], [7.49, 2.323, 7.798], [4.572, 2.184, 8.082], [4.367, 6.38, 12.381], [8.938, 7.068, 8.739], [7.246, 3.088, 6.389], [4.482, 1.883, 6.493], [7.182, 4.684, 6.671], [7.824, 3.012, 11.986], [4.895, 0.044, 9.633], [0.291, 10.341, 8.152], [3.583, 8.041, 6.036], [9.866, 8.601, 6.446], [5.073, 6.066, 6.6], [10.054, 2.414, 6.09], [9.995, 4.602, 11.821], [1.872, 5.609, 12.331], [4.874, 1.659, 9.552], [3.725, 2.199, 10.549], [5.875, 2.416, 5.809], [7.478, 7.368, 6.637], [3.532, 6.531, 6.64], [8.811, 2.454, 8.72], [4.488, 7.987, 12.107], [6.568, 6.095, 7.174], [8.794, 3.751, 9.641], [2.464, 10.026, 10.666], [3.878, 2.214, 12.172], [2.935, 6.519, 8.16], [3.409, 5.003, 10.266], [10.207, 0.818, 5.752], [3.209, 9.513, 6.623], [3.648, 3.756, 12.622], [10.129, 8.793, 11.934], [0.811, 9.648, 12.632], [2.875, 1.067, 12.734], [9.02, 1.153, 9.645], [2.65, 5.409, 5.826], [6.499, 6.269, 8.795], [6.302, 2.156, 10.123], [4.184, 0.282, 6.248], [2.167, 3.931, 6.367], [0.963, 5.698, 9.857], [8.343, 9.506, 8.265], [10.048, 2.59, 7.7], [7.676, 6.796, 9.795], [5.426, 1.875, 12.563], [9.527, 10.202, 9.162], [7.818, 5.673, 10.966], [0.786, 3.398, 5.664], [3.365, 5.178, 11.895], [2.353, 10.074, 12.307], [9.948, 9.366, 10.441], [4.281, 8.18, 10.488], [0.546, 5.783, 11.44], [2.064, 4.099, 8.001], [3.67, 9.486, 9.732], [3.352, 8.893, 12.849], [1.741, 9.798, 6.028], [8.564, 4.229, 11.161], [8.673, 8.107, 7.47], [3.147, 9.31, 8.226], [10.44, 7.224, 11.8], [5.934, 8.568, 12.616], [7.276, 9.123, 11.877], [3.262, 2.797, 5.962], [2.335, 5.307, 9.072], [7.338, 8.211, 10.522], [7.249, 0.246, 11.69], [6.763, 1.8, 11.642], [8.679, 8.897, 12.696], [0.245, 10.005, 6.562], [3.969, 2.794, 26.446], [9.114, 4.886, 20.676], [4.171, 0.246, 20.501], [1.528, 2.794, 26.506], [3.706, 8.048, 22.378], [2.677, 4.543, 26.081], [9.177, 8.043, 24.492], [0.036, 7.307, 17.072], [0.088, 6.292, 24.982], [9.218, 9.798, 26.442], [5.02, 6.176, 22.841], [2.456, 6.484, 22.819], [2.496, 8.106, 20.644], [9.22, 0.315, 19.353], [0.906, 3.331, 17.268], [9.217, 2.797, 26.444], [6.776, 2.795, 26.499], [2.676, 1.043, 26.08], [6.457, 1.045, 24.681], [5.278, 8.071, 20.999], [7.923, 4.544, 26.073], [3.322, 4.841, 22.381], [1.527, 9.791, 26.505], [0.09, 2.795, 24.976], [9.18, 1.051, 24.488], [6.135, 9.951, 21.15], [3.504, 1.226, 22.451], [8.585, 6.352, 17.125], [3.989, 5.67, 20.557], [6.451, 4.054, 21.111], [2.676, 8.042, 26.082], [2.533, 9.906, 22.51], [1.108, 9.526, 21.144], [5.338, 6.295, 24.972], [6.452, 4.545, 24.682], [7.924, 8.044, 26.074], [6.709, 0.791, 14.682], [0.304, 1.71, 18.668], [3.929, 1.045, 24.494], [4.351, 2.699, 20.638], [6.776, 6.296, 26.497], [3.97, 9.797, 26.451], [8.853, 8.219, 22.474], [3.928, 8.049, 24.495], [3.18, 6.896, 19.059], [7.926, 1.045, 26.072], [1.205, 1.044, 24.69], [0.092, 9.792, 24.975], [10.284, 6.27, 22.748], [6.819, 7.47, 17.751], [9.651, 8.596, 20.436], [5.339, 2.795, 24.973], [1.151, 0.746, 20.28], [9.136, 8.652, 17.989], [5.308, 2.539, 22.794], [1.203, 4.546, 24.695], [1.529, 6.292, 26.512], [3.972, 6.295, 26.448], [5.024, 9.904, 22.83], [6.777, 9.796, 26.5], [7.667, 6.756, 21.957], [10.485, 9.457, 22.772], [9.174, 4.551, 24.489], [3.925, 4.549, 24.492], [9.218, 6.294, 26.453], [3.264, 10.325, 18.014], [1.205, 8.039, 24.693], [8.63, 4.772, 18.53], [5.338, 9.796, 24.976], [6.082, 6.136, 21.041], [5.131, 1.712, 18.142], [6.454, 8.046, 24.683], [9.396, 0.142, 15.15], [7.308, 9.106, 19.451], [0.982, 5.675, 16.223], [7.036, 9.051, 16.305], [7.086, 6.03, 19.194], [1.452, 0.446, 14.9], [2.578, 2.902, 22.66], [6.581, 1.506, 20.885], [6.04, 6.306, 16.183], [7.407, 3.899, 17.066], [7.706, 0.106, 15.825], [10.322, 4.72, 21.876], [6.689, 4.742, 15.677], [2.572, 5.13, 18.113], [1.336, 4.758, 21.071], [1.219, 4.789, 17.47], [9.335, 2.962, 18.909], [7.677, 9.697, 22.262], [5.431, 3.808, 15.105], [3.767, 1.139, 18.929], [4.893, 7.503, 18.265], [1.544, 7.71, 18.204], [7.788, 4.927, 14.427], [10.28, 3.18, 22.602], [8.856, 9.368, 19.311], [0.096, 5.404, 18.444], [2.468, 2.265, 18.788], [0.432, 10.33, 15.732], [7.699, 1.098, 17.16], [0.35, 8.784, 15.758], [0.323, 0.397, 17.166], [5.752, 2.72, 21.288]]}, "structure_after_r2SCAN": {"cell_angstrom": [10.5, 10.5, 32.0], "elements": "O O O O O Si Si O O O O O O O Si O O Si O O O Si Si Si Si O O Si O O O Si O Si O O O O O O O Si O O O Si O Si O O Si Si O O Si O Si O O Si Si O O O Si O Si O O Si O Si O O O O Hf Hf O Hf Hf O O O O O O O O Hf O O Hf Hf O Hf O Hf Hf O O O Hf O Hf Hf O Hf O Hf O O O O Hf O Hf Hf O Hf O Hf O Hf O O O O O O O O O O O O O O O Hf Hf Hf O O O O O O O O O O O O Tc Tc Tc O O P O O O Tc O O O O P O O P O O O P", "tags": "00010000110000011110000101110100111110010010011010111110110100111001111021121221221111122221212221111121122211212212122211121112221211222121211211111111111111111111111111111111", "positions_angstrom": [[8.595, 2.858, 5.488], [7.49, 2.323, 7.798], [4.572, 2.184, 8.082], [4.398, 6.328, 12.34], [8.938, 7.068, 8.739], [7.246, 3.088, 6.389], [4.482, 1.883, 6.493], [7.182, 4.684, 6.671], [7.826, 3.026, 11.99], [4.925, 0.024, 9.614], [0.291, 10.341, 8.152], [3.583, 8.041, 6.036], [9.866, 8.601, 6.446], [5.073, 6.066, 6.6], [10.054, 2.414, 6.09], [9.992, 4.617, 11.827], [1.888, 5.577, 12.334], [4.882, 1.64, 9.55], [3.737, 2.136, 10.578], [5.875, 2.416, 5.809], [7.478, 7.368, 6.637], [3.532, 6.531, 6.64], [8.811, 2.454, 8.72], [4.53, 7.931, 12.069], [6.568, 6.095, 7.174], [8.798, 3.752, 9.641], [2.512, 10.001, 10.686], [3.891, 2.17, 12.199], [2.935, 6.519, 8.16], [3.4, 4.958, 10.259], [10.207, 0.818, 5.752], [3.209, 9.513, 6.623], [3.648, 3.717, 12.628], [10.165, 8.805, 11.931], [0.842, 9.654, 12.662], [2.893, 1.02, 12.792], [9.017, 1.153, 9.644], [2.65, 5.409, 5.826], [6.499, 6.269, 8.795], [6.299, 2.147, 10.146], [4.184, 0.282, 6.248], [2.167, 3.931, 6.367], [0.969, 5.702, 9.862], [8.343, 9.506, 8.265], [10.048, 2.59, 7.7], [7.676, 6.804, 9.792], [5.446, 1.861, 12.604], [9.527, 10.202, 9.162], [7.826, 5.683, 10.964], [0.786, 3.398, 5.664], [3.376, 5.136, 11.887], [2.402, 10.018, 12.329], [9.973, 9.387, 10.446], [4.32, 8.149, 10.456], [0.563, 5.782, 11.444], [2.064, 4.099, 8.001], [3.7, 9.465, 9.724], [3.384, 8.808, 12.812], [1.741, 9.798, 6.028], [8.567, 4.238, 11.155], [8.673, 8.107, 7.47], [3.147, 9.31, 8.226], [10.496, 7.239, 11.798], [5.962, 8.527, 12.597], [7.304, 9.114, 11.888], [3.262, 2.797, 5.962], [2.335, 5.307, 9.072], [7.366, 8.225, 10.517], [7.264, 0.243, 11.733], [6.772, 1.797, 11.662], [8.717, 8.88, 12.689], [0.245, 10.005, 6.562], [5.2, 2.405, 27.373], [10.322, 4.154, 21.614], [5.553, -0.56, 20.913], [2.758, 2.404, 27.433], [4.884, 7.68, 23.284], [3.907, 4.154, 27.008], [10.407, 7.654, 25.419], [1.225, 6.545, 17.946], [1.319, 5.903, 25.909], [10.448, 9.409, 27.369], [6.229, 5.735, 23.769], [3.634, 6.118, 23.766], [3.665, 7.638, 21.53], [10.403, -0.513, 19.645], [2.35, 2.637, 18.339], [10.447, 2.408, 27.372], [8.006, 2.406, 27.426], [3.906, 0.654, 27.007], [7.687, 0.656, 25.608], [6.447, 7.587, 21.958], [9.153, 4.156, 27.0], [4.498, 4.467, 23.395], [2.758, 9.402, 27.432], [1.321, 2.406, 25.903], [10.41, 0.662, 25.415], [7.386, 9.446, 22.065], [4.692, 0.904, 23.402], [9.78, 5.423, 17.937], [5.141, 5.175, 21.548], [7.498, 3.542, 21.881], [3.906, 7.653, 27.009], [3.756, 9.597, 23.246], [2.275, 9.102, 21.995], [6.569, 5.906, 25.899], [7.683, 4.156, 25.609], [9.154, 7.655, 27.001], [7.523, -0.498, 15.114], [1.436, 0.932, 19.225], [5.159, 0.656, 25.421], [5.446, 1.978, 21.652], [8.007, 5.906, 27.424], [5.2, 9.408, 27.378], [10.082, 7.735, 23.397], [5.158, 7.66, 25.422], [4.369, 6.33, 20.025], [9.156, 0.656, 26.998], [2.435, 0.655, 25.617], [1.322, 9.404, 25.902], [11.448, 5.81, 23.664], [8.052, 6.707, 18.588], [10.842, 8.173, 21.341], [6.569, 2.406, 25.9], [2.081, 0.242, 20.996], [10.168, 7.554, 19.043], [6.525, 2.142, 23.736], [2.433, 4.156, 25.622], [2.76, 5.903, 27.44], [5.202, 5.906, 27.376], [6.2, 9.509, 23.696], [8.008, 9.407, 27.427], [8.862, 6.285, 22.86], [11.728, 8.981, 23.661], [10.404, 4.162, 25.416], [5.156, 4.16, 25.419], [10.448, 5.905, 27.38], [5.399, 9.097, 18.24], [2.435, 7.65, 25.62], [9.8, 4.056, 19.46], [6.568, 9.407, 25.903], [7.269, 5.676, 21.924], [6.556, 1.022, 18.804], [7.685, 7.657, 25.61], [10.268, -0.872, 15.635], [8.476, 8.558, 20.399], [2.261, 4.922, 17.222], [8.181, 8.487, 17.348], [8.412, 5.471, 20.17], [2.239, -0.614, 15.117], [3.744, 2.528, 23.695], [7.746, 1.0, 21.84], [7.339, 5.674, 16.937], [8.27, 3.26, 18.216], [8.624, -0.664, 16.334], [11.483, 4.211, 22.868], [7.929, 4.0, 16.656], [3.803, 4.523, 19.194], [2.496, 4.294, 22.091], [2.49, 4.121, 18.524], [10.524, 2.234, 19.55], [8.885, 9.197, 23.245], [6.659, 3.158, 15.975], [5.323, -0.043, 19.238], [6.182, 6.673, 19.281], [2.706, 7.068, 19.057], [9.202, 3.894, 15.572], [11.536, 2.688, 23.64], [9.994, 8.644, 20.114], [1.301, 4.698, 19.419], [3.774, 0.677, 19.053], [1.354, 9.515, 16.202], [8.63, 0.741, 17.196], [1.314, 8.018, 16.619], [1.351, -0.116, 17.461], [6.869, 2.201, 22.196]]}, "run_times": ["melt and quench of 2 cells with the learned potential PET-MAD, 64 runs (176 atoms): 3,109 to 8,227 s each on 4 vCPUs (AMD EPYC, Intel Xeon).", "r²SCAN relaxation, 126 runs (176 atoms): 161 to 2,006 s each on 16 vCPUs (AMD EPYC, Intel Xeon).", "HSE06 single point, 3 runs (176 atoms): 823 to 1,023 s each on 16 vCPUs (AMD EPYC)."]}